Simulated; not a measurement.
{"material": "amorphous Si₉₄B₆ oxynitride with 35% N", "nominal_atomic_percent": {"B": 2.24, "N": 21.92, "O": 40.72, "Si": 35.12}, "how_its_cells_were_made": "The learned potential PET-MAD-S 1.6 cooled 6 melts of about 101 atoms (starting temperature 4200 to 4500 K) at 110 to 120 K/ps, with its pressure corrected to DFT's, to 45% of their starting temperature, and then to 300 K in a few ps. VASP, in r²SCAN+rVV10 without spin, then relaxed each glass's atoms and volume at 0 K. Springs kept the hot anions from pairing. So fast a quench leaves more disorder than a real glass has, and the composition may really crystallise or unmix.", "caution": "Some of these results are doubtful; see the notes after them.", "cell": "Number 6 of 6. One cell's values scatter about the glass's.", "atoms_in_the_cell": {"B": 2, "N": 22, "O": 40, "Si": 35}, "structure": {"method": "A learned potential's quench, last relaxed in r²SCAN+rVV10 by our DFT code.", "cubic_cell_side_angstrom": 10.889, "positions_angstrom": {"B": [[8.4, 5.23, 5.92], [5.47, 0.02, 8.77]], "N": [[3.95, 6.05, 8.26], [0.84, 4.54, 3.13], [6.06, 7.39, 7.01], [4.88, 1.93, 3.15], [3.91, 10.33, 3.29], [8.0, 6.31, 5.04], [3.94, 3.5, 9.93], [0.11, 8.74, 6.75], [9.72, 7.47, 8.89], [5.27, 4.23, 7.46], [0.1, 2.74, 8.26], [6.11, 9.82, 8.22], [7.64, 2.18, 2.24], [4.8, 5.97, 0.45], [8.28, 8.87, 6.79], [0.09, 5.51, 7.21], [6.34, 6.41, 2.79], [4.93, 1.05, 9.24], [9.43, 4.69, 9.49], [10.29, 2.21, 3.31], [8.94, 4.76, 3.0], [5.27, 5.56, 5.36]], "O": [[6.53, 4.07, 3.67], [10.87, 10.84, 4.9], [0.73, 3.31, 5.61], [2.42, 3.9, 7.62], [3.82, 5.12, 3.24], [3.72, 1.06, 5.46], [8.27, 3.12, 7.72], [3.89, 1.07, 0.8], [8.82, 1.87, 9.77], [0.98, 0.33, 7.38], [2.74, 4.31, 1.15], [8.5, 3.97, 5.59], [2.15, 2.29, 3.65], [0.02, 0.41, 9.86], [3.53, 8.09, 9.97], [3.88, 3.46, 5.2], [1.65, 7.3, 8.19], [3.73, 8.63, 7.54], [7.5, 0.86, 7.14], [6.22, 10.89, 1.8], [5.5, 3.62, 1.23], [1.75, 8.84, 3.33], [8.85, 1.51, 5.35], [9.5, 3.49, 0.87], [2.36, 9.83, 5.6], [5.08, 9.69, 5.69], [10.52, 7.02, 3.47], [1.97, 6.63, 2.49], [3.73, 8.5, 1.42], [8.6, 10.86, 0.56], [8.73, 10.84, 3.16], [1.52, 6.97, 5.3], [8.35, 5.92, 7.24], [6.12, 7.95, 0.44], [2.3, 1.42, 9.48], [7.71, 5.67, 0.51], [10.31, 5.92, 1.04], [8.94, 10.18, 8.74], [4.11, 7.67, 3.9], [6.37, 2.61, 5.72]], "Si": [[9.68, 8.71, 7.86], [3.75, 1.75, 10.15], [6.39, 6.43, 1.06], [9.21, 4.99, 0.26], [0.9, 1.25, 8.72], [9.32, 0.39, 10.07], [3.64, 2.18, 4.3], [10.4, 5.6, 2.66], [3.35, 8.77, 2.93], [9.39, 3.08, 8.84], [7.78, 0.48, 1.92], [7.5, 5.43, 3.63], [4.49, 7.65, 0.29], [7.88, 2.37, 6.32], [6.12, 2.95, 2.57], [5.15, 5.93, 7.03], [0.86, 3.89, 7.14], [7.64, 10.26, 7.58], [0.86, 10.18, 6.12], [4.69, 0.54, 2.16], [1.19, 7.38, 3.74], [3.18, 7.49, 8.54], [5.32, 3.84, 5.81], [4.25, 4.37, 0.48], [4.88, 6.22, 3.82], [0.83, 7.1, 6.8], [7.63, 7.32, 6.4], [5.23, 8.88, 7.08], [9.09, 3.11, 2.41], [0.75, 3.06, 3.99], [9.69, 0.83, 4.18], [9.71, 5.93, 8.36], [2.36, 5.07, 2.52], [3.77, 10.42, 5.03], [3.82, 4.3, 8.4]]}}, "density": {"method": "The volume that VASP's r²SCAN+rVV10 gave after the learned potential's quench.", "known_error": "It was 4% from the measured density (root mean square) in 45 oxide glasses and dense films.", "g_per_cm3": 2.51}, "thermal_conductivity": {"method": "Calculated by the harmonic theory of Allen and Feldman, in r²SCAN+rVV10 without spin, by our plane-wave PAW DFT code. That relaxed the cell's atoms again at its volume, to 0.003 eV/Å, and found its force constants by perturbation theory, at 500 eV and Γ. They were interpolated to 4×4×4 wavevectors, with the long-ranged forces of the Born charges. A mode's diffusivity sums its couplings to the others by the heat flux, and we gave that sum's delta function a Gaussian's standard deviation of 1.7 meV, which is four spacings of the lower half of the modes. The modes have Bose–Einstein statistics, and the structure is frozen at every temperature. Anharmonicity, the long free paths of sound waves, any electrons' heat and a film's interfaces are left out.", "known_error": "It usually reads low, and it failed its check on films. For about 55 bulk oxide glasses at room temperature, it gave a median 0.8 of the measured value, and 0.65 to 1.1 for eight in ten. About a quarter of those were measured as diffusivities, which we multiplied by our own heat capacities. For 19 oxide and nitride films the median was 0.8 too, but that range was 0.5 to 1.6, and it predicted the changes between one laboratory's films no better than assuming none. In–Zn and In–Ga–Zn oxides read 0.45 to 0.75, and no oxide of Hf or Zr could be checked. Other temperatures are nearly unchecked, and the cold values can be much lower still, as Si₃N₄'s was at 100 K.", "at_300_k_w_per_m_k": 1.02, "along_x_y_and_z_at_300_k_w_per_m_k": [1.08, 0.955, 1.04], "by_temperature_w_per_m_k": {"100 K": 0.433, "150 K": 0.652, "200 K": 0.813, "250 K": 0.932, "300 K": 1.02, "400 K": 1.15, "500 K": 1.23, "600 K": 1.28}}, "dielectric_response": {"method": "Perturbation theory in r²SCAN+rVV10 by our DFT code, on a shifted 2×2×2 mesh, with the ions' part from the harmonic modes at Γ. One soft mode can dominate that part in a cell.", "known_error": "These weren't themselves checked against measurements. In 356 oxide cells both constants were a median 2% above those of a method in VASP, whose static constant erred by about 25% against measured oxides. That one was 1.6 to 1.8 times too high for five of nine films with much La or Zr, and only 0.4 to 0.6 of the four highest measured constants, those of Nb₂O₅, SrTa₂O₆, LaLuO₃ and a bismuth borate.", "electronic_dielectric_constant": 2.72, "static_dielectric_constant": 5.26, "mean_born_charges_e": {"B": 1.61, "N": -2.08, "O": -1.77, "Si": 3.23}}, "notes_on_the_results": {"caution": ["In this cell, as last relaxed in r²SCAN+rVV10 by our DFT code, boron has only two neighbours within 2 Å at 1 of 2 sites. The learned potential's fast quench often leaves such atoms, which a real glass needn't have. In r²SCAN+rVV10, cells with them typically have a harmonic mode at 1,800 to 2,100 cm⁻¹, which cells without them lack."]}, "run_times": ["r²SCAN+rVV10 relaxation, perturbation theory with a field and Allen–Feldman sums in our DFT code (99 atoms): 362 s on 16 vCPUs (AMD EPYC)."]}